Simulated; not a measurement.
{"material": "amorphous SiO₂/largely crystalline HfO₂ with an oxide layer of Zr, at 3.6×10¹⁴ cations/cm²", "family": "thinner and thicker dipole layers between amorphous silica and largely crystalline hafnia", "design": {"dopant": "Zr", "codopant": null, "share": 50, "cations": 4}, "added_cations_1e14_per_cm2": {"Zr": 3.63}, "method": "Learned potentials made this structure. NEP89 quenched the two films, and PET-MAD relaxed them, and then, with every mass set to 25 u, melted the middle of the stack at 5000 K, held it at 3200 K for 4.5 ps, cooled it to 1400 K in 9 ps and then to 100 K, and relaxed it. r²SCAN at 500 eV (PAW, Γ point, dipole correction) then relaxed it for up to 12 steps, towards 0.12 eV/Å. Atoms tagged 0 stayed where the potentials put them, and those tagged 2 moved as one body. The undoped stacks' and crystalline oxides' values were calculated beforehand in the DFT code, with the same PAW files. A threshold shift is the vacuum step of a blank, which is the same stack with a layer of HfO₂, less this stack's. The blank's layer has as many cations as this one. What HSE06 adds to the blank is taken from a blank with eight. No cell was tested for whether bonds still join the silica to the hafnia.", "check_against_measurements": "At this dose the method failed its check. With La, Al and Y, mean shifts from the blank were 0.165 V off, where predicting no shift gives 0.166, though the three came out in the measured order. From the stack with no layer, which wasn't the check's zero, they were 0.05 V off. The measured values were interpolated or scaled from other doses, and the other elements and quantities are unchecked at this one. No measured shift was compared for Zr.", "limits": "There is no silicon channel, gate metal or fixed charge, and the layer was put at the interface by hand. The potentials have no explicit long-range electrostatics. PET-MAD's energies favour large dipoles more than r²SCAN's do, so it probably exaggerates differences between layers. The slab's free faces can set its gap. The melt's height is fixed by an assumed volume for each oxide, which the added thickness mostly repeats.", "note": "This is one small glass. Its step scatters from glass to glass by 0.6 to 1.2 V, depending on the layer, so only the mean of many is a prediction. A state's shares are as the DFT code divides it among the atoms, and another division would give other shares.", "zero_of_the_shifts": "The blank only adds HfO₂ to HfO₂, which should shift nothing, yet its vacuum step lies 0.21 ± 0.05 V from that of the stack with no layer, for an unknown cause. So the zero of these shifts is unsure by about that much, and those from the blank were mostly more negative than the measured ones. This layer's mean shift is negative from the blank and positive from the stack with no layer, so the calculation doesn't show which way it moves a threshold.", "threshold_shift_of_all_cells_V": {"mean": -0.005, "standard_error": 0.066, "cells": 126, "mean_from_the_stack_with_no_layer": 0.207}, "r2SCAN": {"vacuum_step_hafnia_less_silica_eV": -1.065, "slab_gap_eV": 4.25, "highest_filled_state_shares": {"O": 0.96, "Si": 0.01, "Hf": 0.03, "Zr": 0.0}, "lowest_empty_state_shares": {"O": 0.39, "Si": 0.0, "Hf": 0.6, "Zr": 0.01}, "threshold_shift_V": -0.184, "largest_force_left_eV_per_angstrom": 0.111, "dopants": {"Zr": {"effective_coordination_number": 5.05, "oxygen_bond_angstrom": 2.066, "share_of_its_oxygens_on_Si": 0.61, "share_of_its_oxygens_on_Hf": 0.44}}, "Si_O_Si_bridges": 41, "oxygens_on_one_Si": 13, "O_O_bonds": 0}, "structure_from_the_learned_potentials": {"cell_angstrom": [10.5, 10.5, 28.0], "elements": "O O O O O O O O O O Si O O Si O Si O Si Si Si O O Si O Si Si O O O O O O O O O Si Si Si Si O O O O Si Si Si Si O O O O O O Si O Si Si Si O Si Si O O O Si O O O O O O O Hf O O Hf O O O Hf Hf O Hf O Hf Hf Hf Hf O Hf O O Hf O O O Hf Hf Hf O O O O O O O O O O O O Hf Hf O Hf Hf O O O Hf O O Hf O O O O O Hf O O O O O O Hf O O Hf O O O O Hf O O O Zr O O O Zr Zr O Zr O", "tags": "000000101001100110010111001110000001011111110011010100101011101010111111111211222211112211212122112222211112221211221211111121212122122122112222111111111111", "positions_angstrom": [[5.554, 1.892, 6.342], [6.562, 4.452, 5.834], [10.26, 9.547, 7.78], [0.335, 1.472, 8.898], [4.855, 10.169, 7.707], [3.696, 0.195, 5.366], [6.528, 7.307, 12.107], [0.95, 10.071, 5.453], [1.56, 8.671, 12.516], [6.982, 8.707, 7.808], [5.445, 3.518, 6.637], [3.282, 9.333, 14.549], [3.464, 3.282, 12.331], [2.313, 3.588, 6.27], [0.058, 5.784, 8.045], [3.598, 7.16, 9.793], [2.682, 5.434, 13.77], [0.138, 5.9, 6.431], [1.889, 1.726, 8.502], [4.855, 7.512, 12.521], [4.656, 7.613, 8.612], [2.523, 6.034, 9.264], [1.748, 9.166, 14.085], [8.184, 3.867, 9.681], [2.177, 0.62, 5.826], [10.296, 10.442, 9.108], [6.632, 4.791, 12.968], [4.391, 0.988, 11.555], [9.508, 3.35, 12.084], [8.821, 9.131, 5.749], [3.919, 3.954, 6.179], [5.776, 3.847, 8.226], [0.394, 7.495, 6.081], [2.238, 0.575, 7.435], [6.264, 9.827, 5.566], [5.424, 10.282, 11.458], [7.304, 8.705, 6.194], [3.064, 1.927, 11.466], [0.881, 5.963, 9.453], [7.859, 6.742, 14.208], [8.863, 10.356, 9.982], [6.236, 5.484, 10.274], [4.162, 6.718, 11.286], [3.157, 3.88, 13.83], [7.601, 5.665, 6.277], [6.919, 4.729, 9.03], [8.467, 10.306, 11.601], [2.824, 8.519, 10.162], [7.612, 5.646, 7.899], [4.53, 3.884, 14.801], [9.173, 5.46, 5.83], [9.44, 0.711, 12.463], [2.057, 3.175, 7.818], [10.387, 9.056, 6.237], [0.782, 9.89, 10.255], [5.102, 0.3, 6.223], [6.94, 5.732, 11.707], [5.566, 8.991, 8.572], [8.564, 5.617, 11.515], [1.388, 8.576, 10.916], [9.32, 4.279, 10.792], [7.103, 7.134, 5.74], [4.768, 9.107, 12.382], [1.957, 2.213, 5.404], [7.53, 8.111, 13.429], [1.336, 4.87, 5.92], [5.691, 9.552, 10.043], [8.54, 8.817, 12.369], [0.284, 4.68, 10.252], [0.543, 7.274, 10.37], [2.79, 1.911, 9.845], [6.914, 0.28, 11.833], [4.758, 2.734, 16.532], [10.212, 1.845, 17.036], [8.252, 7.013, 18.953], [1.326, 7.197, 21.101], [6.763, 6.942, 16.743], [8.36, 4.507, 18.166], [8.326, 5.831, 22.577], [10.076, 4.532, 22.206], [4.828, 1.948, 21.104], [4.828, 5.828, 22.574], [10.08, 5.585, 18.448], [8.44, 1.771, 18.95], [1.449, 3.017, 17.374], [8.221, 8.418, 17.373], [6.574, 9.781, 22.203], [6.579, 4.535, 22.204], [0.139, 4.491, 16.605], [6.792, 0.674, 18.455], [6.575, 8.308, 20.812], [1.86, 3.233, 14.654], [1.325, 1.946, 21.106], [1.269, 7.039, 18.957], [1.325, 8.637, 22.626], [8.324, 0.579, 22.581], [4.992, 9.723, 15.535], [10.089, 0.394, 18.476], [10.074, 9.782, 22.204], [3.077, 3.058, 20.82], [10.076, 3.058, 20.818], [8.323, 8.638, 22.624], [4.83, 3.388, 22.631], [3.919, 9.52, 17.303], [1.365, 9.735, 18.462], [4.774, 6.581, 18.942], [9.383, 2.796, 14.688], [4.823, 0.579, 22.576], [10.076, 8.308, 20.814], [3.076, 8.309, 20.814], [2.94, 1.653, 16.926], [8.326, 7.196, 21.099], [2.935, 5.712, 18.477], [9.884, 9.513, 16.902], [4.825, 7.196, 21.1], [3.077, 4.532, 22.206], [1.342, 1.72, 18.997], [1.327, 5.827, 22.575], [6.642, 9.738, 17.024], [6.585, 5.772, 18.394], [9.942, 7.024, 17.027], [5.013, 1.111, 15.38], [1.071, 8.219, 17.136], [2.357, 6.584, 16.758], [8.327, 3.389, 22.631], [8.339, 9.748, 18.878], [10.073, 5.779, 20.619], [6.81, 2.161, 16.987], [8.326, 1.946, 21.106], [3.265, 4.042, 17.416], [1.326, 3.386, 22.634], [3.069, 0.53, 20.62], [1.24, 4.446, 18.862], [3.076, 5.781, 20.62], [10.072, 0.53, 20.621], [3.089, 0.37, 18.441], [4.826, 8.636, 22.627], [6.573, 0.53, 20.62], [8.6, 3.077, 16.673], [4.889, 1.491, 18.839], [1.323, 0.578, 22.578], [6.578, 5.78, 20.616], [6.579, 3.059, 20.817], [3.075, 9.784, 22.204], [1.132, 7.952, 15.03], [6.647, 9.063, 14.353], [5.679, 4.635, 17.022], [8.754, 4.517, 13.678], [1.718, 1.463, 12.184], [0.905, 0.008, 14.425], [10.291, 5.647, 13.861], [0.268, 1.654, 13.531], [6.087, 5.631, 15.149], [7.66, 4.409, 15.412], [1.253, 5.732, 15.084], [4.883, 6.896, 13.996]]}, "structure_after_r2SCAN": {"cell_angstrom": [10.5, 10.5, 28.0], "elements": "O O O O O O O O O O Si O O Si O Si O Si Si Si O O Si O Si Si O O O O O O O O O Si Si Si Si O O O O Si Si Si Si O O O O O O Si O Si Si Si O Si Si O O O Si O O O O O O O Hf O O Hf O O O Hf Hf O Hf O Hf Hf Hf Hf O Hf O O Hf O O O Hf Hf Hf O O O O O O O O O O O O Hf Hf O Hf Hf O O O Hf O O Hf O O O O O Hf O O O O O O Hf O O Hf O O O O Hf O O O Zr O O O Zr Zr O Zr O", "tags": "000000101001100110010111001110000001011111110011010100101011101010111111111211222211112211212122112222211112221211221211111121212122122122112222111111111111", "positions_angstrom": [[5.554, 1.892, 6.342], [6.562, 4.452, 5.834], [10.26, 9.547, 7.78], [0.335, 1.472, 8.898], [4.855, 10.169, 7.707], [3.696, 0.195, 5.366], [6.627, 7.266, 12.036], [0.95, 10.071, 5.453], [1.604, 8.591, 12.398], [6.982, 8.707, 7.808], [5.445, 3.518, 6.637], [3.326, 9.072, 14.445], [3.516, 3.237, 12.158], [2.313, 3.588, 6.27], [0.058, 5.784, 8.045], [3.612, 7.149, 9.782], [2.87, 5.336, 13.642], [0.138, 5.9, 6.431], [1.889, 1.726, 8.502], [4.977, 7.522, 12.505], [4.656, 7.613, 8.612], [2.556, 5.99, 9.283], [1.81, 8.986, 13.96], [8.177, 3.808, 9.563], [2.177, 0.62, 5.826], [10.296, 10.442, 9.108], [6.676, 4.712, 12.871], [4.534, 0.973, 11.474], [9.441, 3.185, 11.879], [8.821, 9.131, 5.749], [3.919, 3.954, 6.179], [5.776, 3.847, 8.226], [0.394, 7.495, 6.081], [2.238, 0.575, 7.435], [6.264, 9.827, 5.566], [5.567, 10.275, 11.459], [7.304, 8.705, 6.194], [3.162, 1.832, 11.393], [0.911, 5.913, 9.433], [8.111, 6.563, 13.972], [8.862, 10.372, 9.926], [6.225, 5.463, 10.262], [4.207, 6.798, 11.284], [3.284, 3.775, 13.678], [7.601, 5.665, 6.277], [6.919, 4.729, 9.03], [8.575, 10.244, 11.548], [2.81, 8.508, 10.065], [7.612, 5.646, 7.899], [4.667, 3.676, 14.591], [9.173, 5.46, 5.83], [9.607, 0.573, 12.414], [2.057, 3.175, 7.818], [10.387, 9.056, 6.237], [0.777, 9.874, 10.238], [5.102, 0.3, 6.223], [7.007, 5.686, 11.649], [5.566, 8.991, 8.572], [8.609, 5.536, 11.376], [1.384, 8.534, 10.822], [9.337, 4.183, 10.646], [7.103, 7.134, 5.74], [4.962, 9.135, 12.468], [1.957, 2.213, 5.404], [7.762, 7.967, 13.285], [1.336, 4.87, 5.92], [5.74, 9.502, 10.057], [8.688, 8.706, 12.175], [0.329, 4.602, 10.193], [0.534, 7.236, 10.302], [2.834, 1.84, 9.802], [7.052, 0.255, 11.835], [4.894, 2.462, 16.288], [10.363, 1.64, 16.692], [8.381, 6.84, 18.632], [1.456, 7.007, 20.765], [6.876, 6.73, 16.46], [8.487, 4.311, 17.925], [8.456, 5.641, 22.241], [10.206, 4.342, 21.87], [4.959, 1.758, 20.768], [4.959, 5.638, 22.237], [10.204, 5.392, 18.14], [8.578, 1.595, 18.59], [1.589, 2.836, 17.047], [8.334, 8.228, 17.048], [6.704, 9.59, 21.867], [6.709, 4.345, 21.868], [0.225, 4.307, 16.324], [6.917, 0.469, 18.14], [6.705, 8.118, 20.475], [1.987, 3.143, 14.526], [1.456, 1.756, 20.769], [1.39, 6.847, 18.641], [1.455, 8.447, 22.29], [8.454, 0.389, 22.244], [5.13, 9.448, 15.287], [10.223, 0.204, 18.141], [10.204, 9.592, 21.868], [3.207, 2.867, 20.484], [10.207, 2.868, 20.482], [8.453, 8.447, 22.287], [4.96, 3.198, 22.294], [4.086, 9.303, 17.078], [1.493, 9.555, 18.149], [4.906, 6.392, 18.626], [9.496, 2.656, 14.475], [4.953, 0.388, 22.24], [10.206, 8.118, 20.478], [3.206, 8.119, 20.478], [3.049, 1.432, 16.593], [8.456, 7.006, 20.763], [3.082, 5.505, 18.157], [10.004, 9.307, 16.609], [4.955, 7.006, 20.763], [3.208, 4.342, 21.87], [1.468, 1.537, 18.666], [1.457, 5.637, 22.238], [6.709, 9.498, 16.801], [6.724, 5.572, 18.112], [10.064, 6.816, 16.717], [5.123, 0.835, 15.121], [1.188, 8.018, 16.872], [2.502, 6.397, 16.467], [8.457, 3.199, 22.294], [8.474, 9.573, 18.552], [10.204, 5.589, 20.282], [6.944, 1.921, 16.653], [8.456, 1.755, 20.77], [3.422, 3.811, 17.158], [1.456, 3.196, 22.298], [3.199, 0.34, 20.283], [1.377, 4.261, 18.538], [3.206, 5.591, 20.284], [10.202, 0.34, 20.285], [3.212, 0.174, 18.122], [4.956, 8.446, 22.291], [6.704, 0.34, 20.284], [8.718, 2.874, 16.446], [5.014, 1.341, 18.482], [1.453, 0.387, 22.242], [6.708, 5.59, 20.28], [6.709, 2.869, 20.481], [3.205, 9.593, 21.868], [1.148, 7.73, 14.787], [6.977, 8.911, 14.283], [5.817, 4.392, 16.794], [8.873, 4.382, 13.487], [1.897, 1.283, 12.187], [1.013, -0.175, 14.407], [10.506, 5.385, 13.483], [0.427, 1.47, 13.514], [6.183, 5.409, 14.959], [7.811, 4.267, 15.229], [1.329, 5.558, 14.849], [5.041, 6.903, 13.979]]}, "run_times": ["melt and quench of 2 cells with the learned potential PET-MAD, 64 runs (156 atoms): 1,876 to 5,556 s each on 4 vCPUs (AMD EPYC, Intel Xeon).", "r²SCAN relaxation, 128 runs (156 atoms): 100 to 693 s each on 16 vCPUs (AMD EPYC, Intel Xeon).", "HSE06 single point, 4 runs (156 atoms): 367 to 879 s each on 16 vCPUs (AMD EPYC, Intel Xeon)."]}